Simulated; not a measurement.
{"formula": "V4P2N", "space_group": "Pbam", "property": "electric field gradients and quadrupole couplings", "method": {"name": "r²SCAN", "program": "dft", "known_error": "In our tests on 74 crystals, 83 quadrupole couplings of various elements lay typically 10% from the measured ones, and within 25% four times in five, though small ones can be far off."}, "notes": ["The gradients are for atoms at rest. Vzz is the tensor's principal value of largest size. A coupling is the size of eQVzz/h, for the isotope's tabulated quadrupole moment Q (Stone, IAEA, INDC(NDS)-0833, 2021). A site's number counts its element's sites in the structure's order."], "caution": "Some of these results are doubtful; see the notes after them.", "values": {"sites": {"V1": {"Vzz_1e21_V_per_m2": -4.21, "asymmetry": 0.3, "Vzz_axis": "at 49° to its shortest bond (to N)", "isotope": "51V", "quadrupole_coupling_size_MHz": 5.29, "highest_NQR_line_MHz": 1.12}, "V2": {"Vzz_1e21_V_per_m2": -4.06, "asymmetry": 0.04, "Vzz_axis": "towards a neighbouring N", "isotope": "51V", "quadrupole_coupling_size_MHz": 5.1, "highest_NQR_line_MHz": 1.09}, "P": {"Vzz_1e21_V_per_m2": -3.86, "asymmetry": 0.9}, "N": {"Vzz_1e21_V_per_m2": 0.54, "asymmetry": 0.71, "isotope": "14N", "quadrupole_coupling_size_MHz": 0.268, "highest_NQR_line_MHz": 0.248}}}, "structure": {"cell": {"a": 6.051, "b": 8.903, "c": 3.064}, "sites": [["V", "4g", 0.1909, 0.0707, 0], ["V", "4h", 0.1416, 0.8017, 0.5], ["P", "4g", 0.0648, 0.3504, 0], ["N", "2b", 0, 0, 0.5]], "relaxed_in": "r²SCAN", "starting_structure": "a calculated one from the Alexandria database"}, "ground_state": {"method": "r²SCAN", "program": "dft", "energy_above_hull_meV_per_atom": 58, "magnetic_order": "none"}, "notes_on_the_results": {"notes": ["By Löwdin's projections, V1's d orbitals hold 4.00 electrons, and dxy + dx²−y² − (dxz + dyz)/2 − dz² is −0.15, with z along the axis of Vzz; V2's d orbitals hold 4.09 electrons, and dxy + dx²−y² − (dxz + dyz)/2 − dz² is +0.02, with z along the axis of Vzz. These counts move charge from anions to cations, so they compare only between sites with like neighbours, and to about 0.03 electron. A positive imbalance makes Vzz more positive, but uneven p orbitals, which aren't counted, often outweigh it.", "At P and N, a coarser mesh of k-points may change the gradient by up to a quarter, or by 0.04 × 10²¹ V/m² where it is small.", "Where the asymmetry is near 1, Vzz's sign and axis say little."]}, "run_times": {"this_property": ["r²SCAN single point with electric field gradients, 2 runs (14 atoms): 9 s (528 k-points) and 14 s (1,188 k-points) on 16 vCPUs (AMD EPYC).", "r²SCAN single point (14 atoms, 528 k-points): 10 s on 16 vCPUs (AMD EPYC).", "Together these used 8.8 vCPU-minutes."]}}